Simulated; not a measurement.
{"formula": "MgZrWO6", "space_group": "P4_2nm", "property": "effective masses", "method": {"name": "r²SCAN without spin–orbit coupling or phonons, as the bare bands' conductivity masses, averaged over each edge's carriers at 300 K", "program": "The DFT code and BoltzTraP2 26.3.1", "known_error": "In our tests against HSE06 with spin–orbit coupling, r²SCAN's mean masses were 8% off for the electrons of 12 semiconductors and 13% off for the holes of nine, which were mostly too light."}, "notes": ["A carrier's mass is the harmonic mean over directions.", "The distance to the next band is the least at one k-point, among the states within 0.1 eV of the edge.", "Spin–orbit coupling on its heavy atoms can change the masses markedly.", "Coordinates of k are in the reciprocal axes of the conventional cell.", "The remaining notes are on the crystal's structure and ground state.", "The gap in r²SCAN is typically 20 to 30% too narrow, by our tests."], "caution": "Some of these results are doubtful; see the notes after them.", "structure": {"cell": {"a": 4.75, "c": 9.275}, "sites": [["Mg", "2a", 0, 0, 0], ["Zr", "2a", 0, 0, 0.3316], ["W", "2a", 0, 0, 0.667], ["O", "4c", 0.1906, 0.1906, 0.5149], ["O", "4c", 0.1908, 0.1908, 0.8217], ["O", "4c", 0.2126, 0.2126, 0.1691]], "relaxed_in": "r²SCAN", "starting_structure": "a calculated one from the Alexandria database"}, "values": {"electron_mass_mₑ": 2.2, "electron_masses_by_direction_mₑ": {"in the ab plane": 4.2, "along c": 1.1}, "electron_density_of_states_mass_mₑ": 5.5, "effective_density_of_conduction_states_at_300_K_per_cm3": 3.2e+20, "conduction_bottom_at": "Γ", "distance_to_the_next_conduction_band_eV": 0.24, "hole_mass_mₑ": 2.1, "hole_masses_by_direction_mₑ": {"in the ab plane": 1.9, "along c": 2.5}, "hole_density_of_states_mass_mₑ": 2.1, "effective_density_of_valence_states_at_300_K_per_cm3": 7.5e+19, "valence_top_at": "Γ", "distance_to_the_next_valence_band_eV": 0.25}, "ground_state": {"method": "r²SCAN", "program": "dft", "energy_above_hull_meV_per_atom": 73, "magnetic_order": "none"}, "notes_on_the_results": {"notes": ["With spin–orbit coupling the conduction bottom is at a point near k = (0.17, 0, 0), so the electrons' masses may differ from these."]}, "run_times": {"this_property": ["r²SCAN single point with band energies, 3 runs (18 atoms, 75 k-points): from 9 s (bands at 1 k-point) to 21 s (bands at 40 k-points) on 4 vCPUs (AMD EPYC), summing to 47 s.", "r²SCAN single point with band energies, 4 runs (18 atoms, 75 k-points): from 14 s (bands at 248 k-points) to 26 s (bands at 320 k-points) on 16 vCPUs (AMD EPYC), summing to 81 s.", "BoltzTraP2, band interpolation and Boltzmann transport (18 atoms, 6 bands, 446 irreducible k-points): 13 s on 4 vCPUs (Intel Xeon).", "Together these used 26 vCPU-minutes."]}}